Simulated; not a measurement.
{"material": "amorphous SiO₂/largely crystalline HfO₂ with an oxide layer of 75% Pa and 25% V", "family": "dipole layers between amorphous silica and largely crystalline hafnia", "design": {"dopant": "V", "codopant": "Pa", "share": 75}, "added_cations_1e14_per_cm2": {"Pa": 5.44, "V": 1.81}, "method": "Learned potentials made this structure. NEP89 quenched the two films, and PET-MAD relaxed them, and then, with every mass set to 25 u, melted the middle of the stack at 5000 K, held it at 3200 K for 4.5 ps, cooled it to 1400 K in 9 ps and then to 100 K, and relaxed it. r²SCAN at 500 eV (PAW, Γ point, dipole correction) then relaxed it for up to 12 steps, towards 0.12 eV/Å. Atoms tagged 0 stayed where the potentials put them, and those tagged 2 moved as one body. The undoped stacks' and crystalline oxides' values were calculated beforehand in the DFT code, with the same PAW files. A threshold shift is the vacuum step of a blank, which is the same stack with a layer of HfO₂, less this stack's.", "check_against_measurements": "This method missed its check: for six elements, differences between mean shifts were 0.32 V off, where 0.25 was allowed and predicting no change gives 0.44. That supports a large change's direction, and not its size. The other quantities are unchecked. No measured shift was compared for Pa. No measured shift was compared for V.", "limits": "There is no silicon channel, gate metal or fixed charge, and the layer was put at the interface by hand. The potentials have no explicit long-range electrostatics. PET-MAD's energies favour large dipoles more than r²SCAN's do, so it probably exaggerates differences between layers. The slab's free faces can set its gap. The melt's height is fixed by an assumed volume for each oxide, which the added thickness mostly repeats.", "note": "This is one small glass. Its step scatters from glass to glass by 0.6 to 1.2 V, depending on the layer, so only the mean of many is a prediction. A state's shares are as the DFT code divides it among the atoms, and another division would give other shares.", "zero_of_the_shifts": "The blank only adds HfO₂ to HfO₂, which should shift nothing, yet its vacuum step lies 0.26 ± 0.05 V from that of the stack with no layer, for an unknown cause. So the zero of these shifts is unsure by about that much, and those from the blank were mostly more negative than the measured ones.", "threshold_shift_of_all_cells_V": {"mean": -0.267, "standard_error": 0.06, "cells": 127, "mean_from_the_stack_with_no_layer": -0.001}, "r2SCAN": {"vacuum_step_hafnia_less_silica_eV": -0.83, "slab_gap_eV": 2.836, "highest_filled_state_shares": {"O": 0.94, "Si": 0.0, "Hf": 0.06, "V": 0.0, "Pa": 0.0}, "lowest_empty_state_shares": {"O": 0.24, "Si": 0.0, "Hf": 0.03, "V": 0.56, "Pa": 0.17}, "threshold_shift_V": -0.261, "largest_force_left_eV_per_angstrom": 0.077, "dopants": {"Pa": {"effective_coordination_number": 5.07, "oxygen_bond_angstrom": 2.151, "share_of_its_oxygens_on_Si": 0.04, "share_of_its_oxygens_on_Hf": 0.69}, "V": {"effective_coordination_number": 3.96, "oxygen_bond_angstrom": 1.72, "share_of_its_oxygens_on_Si": 0.0, "share_of_its_oxygens_on_Hf": 0.62}}, "Si_O_Si_bridges": 47, "oxygens_on_one_Si": 2, "O_O_bonds": 0}, "structure_from_the_learned_potentials": {"cell_angstrom": [10.5, 10.5, 30.0], "elements": "O O O Si O O Si Si O O O O O O Si O O Si Si O O O Si O O Si Si Si Si O O O Si Si O O O O O O O O O Si O Si O O O O O O Si Si Si O Si O Si O Si O O Si O Si Si O O O O O O O Hf Hf O O O Hf O O O Hf O Hf Hf O O O O Hf O Hf O O Hf O Hf O Hf O O Hf O Hf O O O O O O Hf O O O O Hf Hf Hf O O O O O Hf O Hf O O O Hf Hf Hf O O Hf O Hf O O O O O V O O O O O O O O O O Pa O O O O Pa O O O Pa O Pa V O Pa Pa O", "tags": "0101010001001100011110011111000000101000011100110011001110000000111100112121111221111222211111112111122221221222211122112221111212112112212211211111111111111111111111111111", "positions_angstrom": [[1.491, 1.993, 8.867], [2.313, 4.356, 10.252], [9.067, 2.102, 5.361], [4.868, 9.201, 11.669], [9.126, 8.83, 7.519], [2.472, 6.134, 12.27], [10.117, 4.784, 8.243], [3.852, 3.66, 6.53], [1.049, 8.034, 7.586], [4.376, 0.2, 11.656], [8.272, 7.332, 5.518], [5.706, 0.946, 8.088], [7.481, 2.146, 9.79], [0.246, 10.17, 8.925], [5.2, 6.271, 7.145], [8.322, 10.027, 5.324], [3.523, 3.583, 8.09], [0.747, 0.895, 9.796], [2.282, 4.574, 11.874], [0.708, 4.202, 12.221], [8.858, 8.868, 11.782], [2.605, 4.09, 5.618], [10.39, 8.672, 8.521], [1.805, 0.283, 10.855], [9.495, 6.219, 11.848], [8.54, 2.082, 11.025], [7.649, 9.895, 11.494], [9.859, 4.674, 11.442], [1.323, 4.971, 5.992], [8.034, 4.657, 5.715], [4.728, 7.453, 6.139], [4.507, 6.543, 8.592], [7.152, 0.854, 8.839], [3.943, 8.838, 6.435], [2.578, 7.701, 10.144], [4.949, 4.838, 6.44], [10.056, 4.686, 9.829], [9.481, 3.463, 7.539], [6.614, 1.457, 5.642], [8.233, 0.871, 7.62], [0.058, 4.29, 5.253], [7.352, 10.094, 9.882], [5.265, 1.951, 18.486], [3.893, 7.89, 9.224], [1.112, 4.947, 7.62], [1.286, 8.006, 5.973], [9.997, 1.604, 10.526], [3.534, 2.179, 10.442], [4.82, 10.1, 6.008], [6.773, 6.34, 7.406], [8.706, 3.537, 11.736], [10.098, 7.738, 9.794], [9.26, 3.594, 5.922], [5.319, 1.043, 6.498], [2.696, 3.046, 9.36], [2.246, 7.38, 15.391], [3.046, 1.091, 11.547], [9.29, 6.03, 7.604], [9.034, 8.709, 5.894], [0.013, 8.662, 5.245], [8.076, 6.075, 6.522], [2.578, 8.879, 5.584], [1.52, 6.485, 5.496], [8.101, 0.973, 5.997], [4.999, 8.515, 10.219], [2.359, 7.625, 11.745], [9.935, 7.731, 11.405], [0.866, 8.142, 12.084], [3.565, 8.89, 8.014], [4.25, 2.17, 6.102], [2.498, 1.476, 12.994], [7.999, 0.905, 12.052], [6.736, 5.474, 24.049], [5.301, 3.306, 20.633], [4.024, 5.711, 24.149], [4.256, 9.549, 20.438], [2.599, 4.022, 20.843], [0.208, 10.34, 20.766], [10.278, 2.286, 18.209], [4.14, 1.808, 24.188], [8.047, 0.359, 24.191], [8.892, 4.238, 16.414], [7.553, 3.194, 18.55], [9.045, 9.177, 20.29], [2.454, 9.233, 19.295], [6.805, 7.401, 23.362], [1.241, 3.667, 22.579], [5.102, 7.424, 24.582], [10.321, 3.591, 24.168], [7.597, 4.004, 21.09], [1.002, 4.434, 17.185], [7.933, 6.112, 15.494], [3.11, 9.484, 22.072], [6.934, 2.08, 20.068], [8.041, 1.403, 21.711], [8.02, 0.169, 18.996], [9.398, 9.182, 23.984], [2.29, 6.869, 21.167], [5.986, 7.525, 18.388], [6.913, 5.958, 17.228], [3.608, 2.64, 19.712], [7.864, 8.159, 24.755], [8.151, 6.284, 22.218], [9.014, 5.211, 23.742], [5.531, 2.058, 22.755], [3.885, 5.677, 20.33], [2.554, 2.218, 23.106], [4.734, 5.498, 22.334], [5.781, 0.368, 20.732], [2.169, 5.124, 23.586], [2.818, 0.1, 24.348], [8.323, 9.115, 22.273], [6.226, 3.98, 22.6], [1.716, 10.318, 16.727], [2.737, 1.014, 20.571], [2.675, 1.748, 18.092], [10.097, 6.871, 24.228], [4.013, 9.038, 23.818], [2.49, 5.807, 16.973], [4.132, 3.398, 14.49], [4.471, 3.758, 24.663], [5.332, 0.119, 24.308], [7.859, 3.398, 23.647], [9.321, 10.35, 16.432], [10.07, 7.438, 20.583], [8.195, 5.797, 20.267], [3.787, 1.619, 15.449], [9.225, 1.903, 23.525], [4.689, 7.628, 20.055], [0.046, 0.453, 24.136], [10.362, 9.148, 18.566], [5.975, 4.178, 17.897], [6.668, 0.218, 22.682], [1.236, 7.613, 19.45], [6.368, 9.236, 12.265], [2.717, 7.451, 24.044], [1.527, 0.322, 22.615], [7.643, 7.756, 19.677], [1.133, 6.929, 22.837], [5.638, 8.872, 22.415], [0.211, 1.993, 22.09], [10.423, 5.211, 22.179], [0.675, 8.898, 22.951], [4.379, 7.041, 17.134], [7.848, 10.272, 17.248], [3.788, 5.24, 15.326], [3.69, 8.341, 12.497], [9.555, 2.09, 14.498], [0.654, 10.051, 14.314], [9.607, 5.038, 19.036], [2.548, 6.195, 18.908], [3.477, 3.908, 12.682], [1.965, 3.254, 14.927], [0.896, 7.113, 17.462], [4.44, 9.416, 15.472], [7.58, 2.752, 14.765], [3.991, 4.371, 18.447], [5.057, 9.566, 18.409], [5.845, 3.596, 15.991], [5.861, 2.572, 13.681], [1.105, 0.49, 18.875], [6.35, 7.068, 14.672], [7.246, 8.69, 17.104], [6.793, 0.842, 16.39], [0.43, 8.679, 15.994], [7.816, 4.725, 14.125], [4.393, 0.457, 16.979], [9.973, 3.93, 17.748], [9.465, 7.358, 15.306], [1.188, 1.482, 14.744], [4.366, 7.412, 14.954], [6.108, 5.668, 19.535]]}, "structure_after_r2SCAN": {"cell_angstrom": [10.5, 10.5, 30.0], "elements": "O O O Si O O Si Si O O O O O O Si O O Si Si O O O Si O O Si Si Si Si O O O Si Si O O O O O O O O O Si O Si O O O O O O Si Si Si O Si O Si O Si O O Si O Si Si O O O O O O O Hf Hf O O O Hf O O O Hf O Hf Hf O O O O Hf O Hf O O Hf O Hf O Hf O O Hf O Hf O O O O O O Hf O O O O Hf Hf Hf O O O O O Hf O Hf O O O Hf Hf Hf O O Hf O Hf O O O O O V O O O O O O O O O O Pa O O O O Pa O O O Pa O Pa V O Pa Pa O", "tags": "0101010001001100011110011111000000101000011100110011001110000000111100112121111221111222211111112111122221221222211122112221111212112112212211211111111111111111111111111111", "positions_angstrom": [[1.491, 1.993, 8.867], [2.32, 4.346, 10.258], [9.067, 2.102, 5.361], [4.835, 9.238, 11.683], [9.126, 8.83, 7.519], [2.476, 6.138, 12.268], [10.117, 4.784, 8.243], [3.852, 3.66, 6.53], [1.049, 8.034, 7.586], [4.357, 0.241, 11.775], [8.272, 7.332, 5.518], [5.706, 0.946, 8.088], [7.522, 2.14, 9.779], [0.213, 10.181, 8.908], [5.2, 6.271, 7.145], [8.322, 10.027, 5.324], [3.523, 3.583, 8.09], [0.764, 0.875, 9.788], [2.268, 4.574, 11.878], [0.691, 4.234, 12.211], [8.831, 8.86, 11.772], [2.605, 4.09, 5.618], [10.39, 8.672, 8.521], [1.875, 0.211, 10.76], [9.459, 6.222, 11.832], [8.565, 2.065, 11.028], [7.626, 9.892, 11.486], [9.839, 4.681, 11.435], [1.323, 4.971, 5.992], [8.034, 4.657, 5.715], [4.728, 7.453, 6.139], [4.507, 6.543, 8.592], [7.152, 0.854, 8.839], [3.943, 8.838, 6.435], [2.56, 7.654, 10.118], [4.949, 4.838, 6.44], [10.055, 4.687, 9.825], [9.481, 3.463, 7.539], [6.614, 1.457, 5.642], [8.233, 0.871, 7.62], [0.058, 4.29, 5.253], [7.329, 10.087, 9.873], [5.006, 2.127, 18.484], [3.882, 7.889, 9.222], [1.112, 4.947, 7.62], [1.286, 8.006, 5.973], [10.045, 1.577, 10.586], [3.544, 2.162, 10.43], [4.82, 10.1, 6.008], [6.773, 6.34, 7.406], [8.706, 3.529, 11.72], [10.089, 7.738, 9.786], [9.26, 3.594, 5.922], [5.319, 1.043, 6.498], [2.699, 3.04, 9.361], [2.077, 7.491, 15.457], [3.015, 1.093, 11.536], [9.29, 6.03, 7.604], [9.034, 8.709, 5.894], [0.013, 8.662, 5.245], [8.076, 6.075, 6.522], [2.578, 8.879, 5.584], [1.52, 6.485, 5.496], [8.101, 0.973, 5.997], [4.945, 8.579, 10.22], [2.334, 7.617, 11.715], [9.908, 7.727, 11.393], [0.846, 8.132, 12.06], [3.565, 8.89, 8.014], [4.25, 2.17, 6.102], [2.309, 1.495, 12.905], [7.987, 0.898, 12.04], [6.345, 5.685, 24.025], [4.934, 3.537, 20.598], [3.633, 5.922, 24.125], [4.023, 9.59, 20.464], [2.267, 4.22, 20.77], [-0.152, 10.517, 20.772], [10.039, 2.418, 18.273], [3.75, 2.019, 24.165], [7.657, 0.57, 24.167], [8.738, 4.335, 16.452], [7.279, 3.356, 18.553], [8.764, 9.287, 20.314], [2.195, 9.403, 19.365], [6.414, 7.612, 23.339], [0.851, 3.878, 22.556], [4.711, 7.635, 24.558], [9.931, 3.802, 24.144], [7.253, 4.164, 21.09], [0.859, 4.495, 17.257], [7.741, 6.171, 15.491], [2.773, 9.777, 22.027], [6.598, 2.276, 20.065], [7.663, 1.6, 21.707], [7.781, 0.278, 19.01], [9.007, 9.392, 23.96], [1.99, 7.025, 21.17], [5.773, 7.626, 18.387], [6.773, 6.069, 17.246], [3.275, 2.815, 19.644], [7.473, 8.37, 24.732], [7.76, 6.495, 22.194], [8.623, 5.422, 23.719], [5.14, 2.269, 22.732], [3.61, 5.796, 20.323], [2.164, 2.429, 23.083], [4.343, 5.709, 22.31], [5.393, 0.583, 20.714], [1.779, 5.335, 23.562], [2.428, 0.311, 24.324], [7.932, 9.326, 22.25], [5.835, 4.191, 22.577], [1.417, 10.41, 16.686], [2.13, 1.366, 20.549], [2.491, 1.732, 18.062], [9.706, 7.082, 24.205], [3.622, 9.249, 23.794], [2.3, 5.907, 17.001], [4.019, 3.458, 14.552], [4.08, 3.969, 24.639], [4.941, 0.33, 24.285], [7.468, 3.609, 23.623], [9.089, 10.443, 16.454], [9.848, 7.608, 20.674], [7.972, 5.899, 20.297], [3.633, 1.64, 15.412], [8.834, 2.114, 23.502], [4.519, 7.731, 20.099], [-0.345, 0.664, 24.112], [10.136, 9.252, 18.58], [5.71, 4.338, 17.883], [6.277, 0.429, 22.659], [0.986, 7.754, 19.456], [6.342, 9.244, 12.259], [2.326, 7.662, 24.02], [1.136, 0.533, 22.591], [7.443, 7.827, 19.646], [0.743, 7.14, 22.813], [5.248, 9.083, 22.392], [-0.196, 2.216, 22.078], [9.994, 5.392, 22.12], [0.285, 9.108, 22.928], [4.258, 7.067, 17.082], [7.629, 10.39, 17.275], [3.554, 5.324, 15.308], [3.638, 8.365, 12.472], [9.435, 2.195, 14.527], [0.44, 10.096, 14.323], [9.426, 5.16, 19.076], [2.446, 6.513, 18.866], [3.446, 3.896, 12.694], [1.83, 3.273, 14.911], [0.635, 7.176, 17.475], [4.316, 9.453, 15.542], [7.471, 2.799, 14.8], [3.658, 4.484, 18.35], [4.822, 9.663, 18.443], [5.664, 3.754, 15.965], [5.771, 2.614, 13.734], [0.819, 0.636, 18.93], [6.134, 7.075, 14.671], [7.028, 8.821, 17.126], [6.564, 0.968, 16.417], [0.204, 8.753, 16.034], [7.708, 4.742, 14.142], [4.251, 0.552, 16.988], [9.798, 4.06, 17.793], [9.232, 7.459, 15.314], [1.064, 1.503, 14.717], [4.158, 7.464, 14.94], [5.818, 5.781, 19.488]]}, "run_times": ["melt and quench of 2 cells with the learned potential PET-MAD, 64 runs (172 atoms): 1,989 to 6,439 s each on 4 vCPUs (AMD EPYC, Intel Xeon).", "r²SCAN relaxation, 128 runs (172 atoms): 423 to 2,079 s each on 16 vCPUs (AMD EPYC, Intel Xeon).", "HSE06 single point, 4 runs (172 atoms): 623 to 1,666 s each on 16 vCPUs (AMD EPYC, Intel Xeon)."]}